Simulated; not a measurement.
{"formula": "IrS4", "space_group": "P2_1/c", "property": "optical response and colour of a metal", "method": {"name": "r²SCAN+rVV10", "program": "dft", "known_error": "In our tests on 21 metals, its reflectance near 633 nm missed the measured one by 4 percentage points in the median, but by 19 to 28 in copper, TiN and AuAl₂, and in an earlier test by 38 in VN."}, "notes": ["The spectrum is that of independent particles, without local fields or spin–orbit coupling. The free electrons' damping isn't calculated, but taken as 0.1 eV. The transitions between bands are smeared by 0.1 eV, and their lifetimes, which would smooth peaks and dips, are left out.", "A reflectance is a flat surface's at normal incidence, and the colour is that of its mirror reflection in daylight. They and ε are means over polarisations. The film is free-standing and has that mean ε, and the sunlight is AM1.5G. The sphere is far smaller than the wavelength, and a value for a range is a mean over photon energy.", "Local fields would change ε most for light polarised perpendicular to its layers.", "The lowest plasmon is taken as the first energy at which ε₁ rises through zero with an ε₂ under 2, or under 5 if that zero is sharp. The strongest peak of energy loss can lie far higher. Over 8 eV ε₁ often grazes zero, so the plasmon can be many eV wide, and another zero could have counted. Its energy hasn't been tested against measurement."], "caution": "The crystal's structure or ground state is in some doubt; see the notes after the results.", "structure": {"cell": {"a": 7.002, "b": 4.664, "c": 6.499, "beta": 118.69}, "sites": [["Ir", "2a", 0, 0, 0], ["S", "4e", 0.1947, 0.171, 0.8129], ["S", "4e", 0.2854, 0.6764, 0.1893]], "relaxed_in": "r²SCAN+rVV10", "starting_structure": "a calculated one from the Alexandria database"}, "values": {"unscreened_plasma_energy_of_free_electrons_eV": 2.61, "least_unscreened_plasma_energy_over_polarisations_eV": 1.35, "polarisation_of_plasmon_and_onset": "in the direction in which the crystal conducts best", "lowest_plasmon_eV": 21.43, "interband_onset_eV": null, "reflectance_percent": {"450 nm": 31, "550 nm": 31, "633 nm": 28, "650 nm": 27}, "permittivity_at_633_nm": {"ε1": 8.6, "ε2": 4.8}, "interband_ε2": {"0.5 eV": 21, "0.75 eV": 18, "1 eV": 7.6, "1.25 eV": 4.0, "1.5 eV": 3.6, "2 eV": 5.0, "3 eV": 7.0, "5 eV": 7.0}, "colour_CIELAB": {"L*": 62, "a*": -3, "b*": -1, "C*": 3}, "sunlight_absorbed_by_an_opaque_piece_percent": 66, "daylight_through_a_10_nm_film_percent": 49, "width_of_hyperbolic_range_eV": 0.0, "absorption_of_a_small_sphere_in_water_um2_per_um3": {"400 to 700 nm": 9.4, "700 to 1350 nm": 9.6}, "mean_interband_ε2_from_800_to_2500_nm": 10}, "ground_state": {"method": "r²SCAN+rVV10", "program": "dft", "energy_above_hull_meV_per_atom": 57, "magnetic_order": "none"}, "notes_on_the_results": {"notes": ["The DFT code found the electrons' ground state again for the spectrum, with its own PAW datasets, at the structure that an earlier build had relaxed. The spectrum's ε₁ includes, at each photon energy, the part from the empty bands above those that are summed, and from the atoms' cores where their datasets allow that.", "The free electrons' plasma energy is 2.61 eV (3.5 along b, 2.6 at 14° from c and 1.4 at 14° from a). The plasmon is given for light polarised in the direction in which the crystal conducts best. That polarisation's ε₁ first rises through zero at 1.25 eV, but with an ε₂ of 4.0 that is too damped to count as a plasmon. With such a loss a zero counts only if its width is under a fifth of its energy, and this one's width is 0.25 eV, which depends on the assumed damping. The lowest zero that is sharp, or has little loss, is the plasmon at 21.43 eV.", "Up to 8 eV, the mean ε₂ of the transitions between bands has a local peak of 8.9 at 3.9 eV. For light polarised in the direction in which the crystal conducts best, the ε₂ of the transitions between bands is already over 1 at 0.3 eV, the lowest energy that is looked at, so no onset is given. A clear window, in which it stays under 1 just above the plasmon, is looked for only where the plasmon lies under 5 eV.", "At 633 nm, by axis, ε is 5.5 + 3.4i at 40° from a, 9.8 + 6.1i along b and 11 + 5.0i at 11° from c. Depending on the polarisation, the reflectance runs from 21 to 31%, a contrast of 11 points by the unrounded values.", "Between 0.5 and 5 eV, a small sphere of it in water absorbs with its most prominent peak at 1.18 eV, where its cross-section for each volume is 17 μm² per μm³ and ε is −2.2 + 4.5i for the polarisation that absorbs most. By 5 eV that cross-section has risen further, to 43. The sphere's plasmon needs ε₁ near −3.5 and a small ε₂.", "From 0.3 eV, the lowest energy that is looked at, to 1.32 eV, ε₁ is negative for one polarisation and positive for another, and that is the widest of several such stretches. But to count as hyperbolic it has to be larger in size than ε₂ in both, and no such range is 0.05 eV wide. Within that stretch it comes nearest at 1.04 eV, where ε is −8.2 + 6.4i along b and 4.9 + 5.7i along a.", "The remaining notes are on the crystal's structure and ground state.", "The crystal's relaxation moved far from the starting structure."]}, "run_times": {"this_property": ["r²SCAN+rVV10 single point with independent-particle optics (10 atoms, 336 k-points, 66 empty bands, k·p interpolation between 168 of the k-points): 20 s on 16 vCPUs (Intel Xeon)."]}}